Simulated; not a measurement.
{"formula": "WMoTeSe3", "space_group": "P-6m2", "property": "relaxed structure and formation energy", "method": {"name": "r²SCAN+rVV10", "program": "our DFT code", "known_error": "On layered crystals in our tests, it missed measured formation enthalpies by 0.08 eV per atom and volumes by 1.9% on average. Its competing phases and elements may have used any of our builds. Put on one zero, their energies agreed within 0.13 meV per atom in nine of ten, but about one magnetic run in fifty ended in another state."}, "notes": ["A learned potential took the relaxation's first steps, and DFT finished it. No distortion of lower symmetry was looked for, except any that an order of spins or orbitals brings, so the crystal may be unstable against one.", "The values with spin–orbit coupling rest on a further run, with no atom moved. All the others leave it out. In our tests on six compounds, our DFT code and VASP differed by 0.01 eV per atom on average in the coupling's effect on the formation energy.", "The hull is built from a list of measured and predicted phases of these elements, in the same method. Most of those were relaxed by a learned potential and then loosely by DFT, which in a few left the potential's cell as it was.", "In our tests the cohesive energies of 22 transition metals missed by 0.4 eV per atom on average, and a compound carries its elements' errors in proportion.", "A label such as Mo1 counts that element's sites, in the structure's order.", "The formation energy is relative to bcc W, bcc Mo, trigonal Te and trigonal Se.", "Without spin–orbit coupling, a narrow gap in r²SCAN+rVV10 of a compound of Sb, Te, Hg or Tl can be too wide as well as too narrow."], "caution": "Some of these results are doubtful; see the notes after them.", "values": {"formation_energy_eV_per_atom": -0.547, "energy_above_hull_meV_per_atom": 26, "cohesive_energy_eV_per_atom": 4.72, "band_gap_eV": 0.62, "gap_is_direct": false, "least_direct_gap_eV": 0.74, "density_g_per_cm3": 8.17, "volume_Å3_per_atom": 21.82, "magnetic_order": "none", "formation_energy_with_spin_orbit_eV_per_atom": -0.532, "band_gap_with_spin_orbit_eV": 0.6, "least_direct_gap_with_spin_orbit_eV": 0.63, "dimensions_of_bonding": 2, "is_polar": false, "nearest_neighbours_Å": {"Mo–Se": 2.54, "W–Se": 2.54, "Mo–Te": 2.69}, "neighbours": {"W": "6 Se at 2.54 Å and 6 W at 3.36 Å [WSe₆ trigonal prism]", "Mo1": "6 Se at 2.54 Å and 6 Mo at 3.36 Å [MoSe₆ trigonal prism]", "Mo2": "6 Te at 2.69 Å and 6 Mo at 3.36 Å [MoTe₆ trigonal prism]", "Te": "3 Mo at 2.69 Å", "Se1": "3 Mo at 2.54 Å", "Se2 and Se3": "3 W at 2.54 Å"}, "lowest_mixture_of_other_formulas": [{"formula": "W2MoSe6", "space_group": "Cmcm", "share_of_atoms": 0.75, "formation_energy_eV_per_atom": -0.663, "structure_is_from": "our own calculations"}, {"formula": "MoTe2", "space_group": "P6_3/mmc", "share_of_atoms": 0.25, "formation_energy_eV_per_atom": -0.306, "structure_is_from": "the Materials Project"}], "energy_above_that_mixture_meV_per_atom": 26}, "structure": {"cell": {"a": 3.356, "c": 26.845}, "sites": [["W", "2g", 0, 0, 0.2426], ["Mo", "1c", "1/3", "2/3", 0], ["Mo", "1d", "1/3", "2/3", 0.5], ["Te", "2g", 0, 0, 0.4304], ["Se", "2g", 0, 0, 0.0611], ["Se", "2h", "1/3", "2/3", 0.1813], ["Se", "2h", "1/3", "2/3", 0.304]], "relaxed_in": "r²SCAN+rVV10", "before_relaxation": {"source": "a calculated one from the Alexandria database", "space_group": "P-6m2", "cell": {"a": 3.376, "c": 28.838}, "sites": [["W", "2g", 0, 0, 0.2442], ["Mo", "1c", "1/3", "2/3", 0], ["Mo", "1d", "1/3", "2/3", 0.5], ["Te", "2g", 0, 0, 0.4347], ["Se", "2g", 0, 0, 0.0574], ["Se", "2h", "1/3", "2/3", 0.1865], ["Se", "2h", "1/3", "2/3", 0.3018]]}}, "notes_on_the_results": {"notes": ["With a gap as narrow as this crystal's, r²SCAN+rVV10 can put the wrong valley lowest, as it does in Ge.", "Through its 6 Se, W shares edges with 6 W. Through its 6 Se, Mo1 shares edges with 6 Mo. Through its 6 Te, Mo2 shares edges with 6 Mo.", "The strongest bonds, judged by their lengths, form layers, and the shortest contact between those is Se–Se at 3.76 Å.", "Another structure of this formula, one from the Materials Project in space group P3m1, is level with the crystal, and has nearly the same volume.", "No moments survive from a start with parallel spins.", "The band gap is indirect, from M to K. The least direct gap lies at K."]}, "run_times": {"relaxation_and_ground_state": ["The learned potential PET-MAD, first guess at the structure, which DFT may not use (12 atoms): 13 s on 4 vCPUs (AMD EPYC).", "Our DFT code, r²SCAN+rVV10 single point, 3 runs (12 atoms): from 10 s (64 k-points) to 30 s (288 k-points) on 4 vCPUs (AMD EPYC), summing to 64 s.", "Our DFT code, r²SCAN+rVV10 relaxation, 3 runs (12 atoms): from 9 s (162 k-points, 2 steps) to 13 s (242 k-points, 2 steps) on 16 vCPUs, summing to 35 s.", "Our DFT code, r²SCAN+rVV10 single point with band energies (12 atoms, 162 k-points, bands at 66 k-points): 16 s on 16 vCPUs (AMD EPYC).", "Our DFT code, r²SCAN+rVV10 single point with band energies (12 atoms, 162 k-points, bands at 14 k-points): 23 s on 4 vCPUs (AMD EPYC).", "Our DFT code, r²SCAN+rVV10+SOC single point with band energies (12 atoms, 64 k-points, bands at 9 k-points): 16 s on 16 vCPUs (AMD EPYC).", "Together these used 25 vCPU-minutes."]}}